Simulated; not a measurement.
{"formula": "ZrN", "space_group": "Fm-3m", "property": "relaxed structure and ground state", "method": {"name": "rev-vdW-DF2", "program": "VASP 6.6.1", "in_general": "The crystal is relaxed with density functional theory in VASP, a plane-wave PAW code, using rev-vdW-DF2, a nonlocal van der Waals functional, with spin. DFT starts from a learned potential's guess (PET-MAD or PET-OMat) where that lies near the starting structure, and from the starting structure too where the guess goes far. A few collinear magnetic orders are tried wherever a moment survives, and the relaxation keeps the starting symmetry unless such an order lowers it. All this is at 0 K, for perfectly ordered crystals, without zero-point energy, spin–orbit coupling or a Hubbard U. VASP gives the energies, forces and stresses, and our own optimiser moves the atoms and the cell, with the stress corrected for the finite cutoff."}, "values": {"volume_Å3_per_atom": 12.0, "density_g_per_cm3": 7.28, "formation_energy_eV_per_atom": -1.944, "band_gap_eV": 0.0, "magnetic_order": "none"}, "structure": {"cell": {"a": 4.578}, "sites": [["Zr", "4a", 0, 0, 0], ["N", "4b", 0.5, 0.5, 0.5]], "relaxed_in": "rev-vdW-DF2", "starting_structure": "a measured one from the Crystallography Open Database", "before_relaxation": {"space_group": "Fm-3m", "cell": {"a": 4.578}, "sites": [["Zr", "4a", 0, 0, 0], ["N", "4b", 0.5, 0.5, 0.5]]}}, "measured": ["Measured at an unlisted temperature: a = 4.578 Å (Monatshefte für Chemie 106, 1137, 1975; COD 1538058). The relaxed volume is the same."], "notes_on_the_results": {"notes": ["Relaxed ZrN: space group Fm-3m, 2 atoms in the primitive cell, 12.00 Å³ per atom, 7.28 g/cm³", "Neighbours: Zr has 6 N at 2.29 Å and 12 Zr at 3.24 Å [ZrN₆ octahedron]. N has 6 Zr at 2.29 Å.", "Formation energy: −1.944 eV per atom, from hcp Zr (space group P6_3/mmc) and N₂ molecules.", "Magnetism: no moments. No lower state came from starting with parallel spins.", "Band gap (rev-vdW-DF2): none, so it is a metal. The density of states at the Fermi level, averaged over about 0.1 eV, is 0.34 per eV per atom."]}, "run_times": {"this_calculation": ["VASP, rev-vdW-DF2 single point, 3 runs (2 atoms, light settings): from 9 s (12×12×12 k-mesh, spin-polarised) to 15 s (12×12×12 k-mesh) on 16 vCPUs, summing to 37 s.", "The learned potential PET-OMat, finite-difference Hessian to precondition DFT's relaxation, 2 runs (2 atoms): 11 to 13 s each on 4 vCPUs (Intel Xeon).", "VASP, rev-vdW-DF2 relaxation, 2 runs (2 atoms, 3 steps): 36 s (12×12×12 k-mesh) and 44 s (17×17×17 k-mesh) on 16 vCPUs (AMD EPYC).", "VASP, rev-vdW-DF2 single point with band energies (2 atoms, 12×12×12 k-mesh, bands at 145 k-points): 26 s on 16 vCPUs (AMD EPYC).", "Together these used 40 vCPU-minutes."]}}